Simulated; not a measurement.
{"formula": "Bi2CuZrS5", "space_group": "Cmc2_1", "property": "plasma frequency and Fermi velocity", "method": {"name": "r²SCAN+rVV10", "program": "The DFT code and BoltzTraP2 26.3.1", "known_error": "In our tests on 28 metals, its plasma frequencies missed the measured ones by 13% in the median and were mostly too high, most of all in the magnets Fe and FeSn, at 1.7 and 2.6 times the measured."}, "notes": ["BoltzTraP2 interpolated the bands from 273 irreducible k-points. The sums over the Fermi surface are at 300 K, without spin–orbit coupling. The plasma frequency is Drude's, unscreened. All electrons are taken to have one mean free path λ, which isn't calculated. Correlations that make electrons heavier are left out."], "values": {"plasma_frequency_eV": 1.87, "rms_fermi_velocity_1e5_m_per_s": 3.62, "resistivity_times_mean_free_path_1e-16_ohm_m2": 55.1, "lowest_plasma_frequency_eV": 0.93, "highest_plasma_frequency_eV": 2.75, "resistivity_times_mean_free_path_along_best_axis_1e-16_ohm_m2": 26.4, "resistivity_times_mean_free_path_along_worst_axis_1e-16_ohm_m2": 194}, "structure": {"cell": {"a": 3.686, "b": 16.556, "c": 12.742}, "sites": [["Bi", "4a", 0, 0.1124, 0], ["Bi", "4a", 0, 0.1222, 0.3387], ["Cu", "4a", 0, 0.4376, 0.2126], ["Zr", "4a", 0, 0.1869, 0.6339], ["S", "4a", 0, 0.0395, 0.6095], ["S", "4a", 0, 0.2812, 0.9924], ["S", "4a", 0, 0.3069, 0.2711], ["S", "4a", 0, 0.3527, 0.6531], ["S", "4a", 0, 0.4919, 0.8663]], "relaxed_in": "r²SCAN+rVV10", "starting_structure": "a calculated one from the Alexandria database"}, "ground_state": {"method": "r²SCAN+rVV10", "program": "dft", "energy_above_hull_meV_per_atom": 65, "magnetic_order": "none"}, "notes_on_the_results": {"notes": ["The plasma frequency is 2.75 eV along a, 1.44 along c and 0.93 along b, with a root mean square of 1.87. On their own k-mesh, these sums have 0.22 states per eV and atom at the Fermi level.", "The resistivity times λ is 26.4 × 10⁻¹⁶ Ω m² along a, 87.3 along c and 194 along b, with a harmonic mean of 55.1."]}, "run_times": {"this_property": ["r²SCAN+rVV10 single point with band energies, 5 runs (18 atoms, 144 k-points): from 23 s (bands at 48 k-points) to 73 s (bands at 320 k-points) on 16 vCPUs (AMD EPYC), summing to 3.7 min.", "BoltzTraP2, band interpolation and Boltzmann transport, 3 runs (18 atoms, 4 bands): from 3 s (48 irreducible k-points) to 3 s (273 irreducible k-points) on 4 vCPUs (AMD EPYC), summing to 9 s.", "Together these used 60 vCPU-minutes."]}}